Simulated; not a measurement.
{"formula": "NaPd(SO4)2", "space_group": "C2/m", "property": "effective masses", "method": {"name": "r²SCAN without spin–orbit coupling or phonons, as the bare bands' conductivity masses, averaged over each edge's carriers at 300 K", "program": "The DFT code and BoltzTraP2 26.3.1", "known_error": "We have no test on magnets or on bands as narrow as its holes', whose masses depend strongly on the functional, and whose real carriers often hop as small polarons."}, "notes": ["A carrier's mass is the harmonic mean over directions.", "The distance to the next band is the least at one k-point, among the states within 0.1 eV of the edge.", "The moments are held in their order, which a real crystal may have lost at 300 K. Another order, even of nearly the same energy, can halve or double a heavy mass.", "Values are capped at 50 mₑ. A heavier mass is only rough, and the interpolation's noise can make it far too light.", "The remaining notes are on the crystal's structure and ground state.", "r²SCAN can choose the wrong magnetic order, or give one to a crystal that really has none."], "caution": "Some of these results are doubtful; see the notes after them.", "values": {"electron_mass_mₑ": 2.1, "electron_masses_by_direction_mₑ": {"along b": 0.78, "along a": 5.5, "along c": "over 50"}, "electron_density_of_states_mass_mₑ": 4.8, "effective_density_of_conduction_states_at_300_K_per_cm3": 2.7e+20, "distance_to_the_next_conduction_band_of_its_spin_eV": 0.47, "hole_mass_mₑ": 6.6, "hole_masses_by_direction_mₑ": {"along b": 3.4, "along a": 6.5, "along c": "over 50"}, "hole_density_of_states_mass_mₑ": 7.9, "effective_density_of_valence_states_at_300_K_per_cm3": 5.5e+20, "distance_to_the_next_valence_band_of_its_spin_eV": 0.31}, "structure": {"cell": {"a": 8.28, "b": 5.156, "c": 7.108, "beta": 91.53}, "sites": [["Na", "2a", 0, 0, 0], ["Pd", "2c", 0, 0, 0.5], ["S", "4i", 0.361, 0, 0.2842], ["O", "4i", 0.2659, 0, 0.4534], ["O", "4i", 0.274, 0, 0.106], ["O", "8j", 0.0285, 0.2635, 0.7129]], "relaxed_in": "r²SCAN", "starting_structure": "a calculated one from the Alexandria database"}, "ground_state": {"method": "r²SCAN", "program": "dft", "energy_above_hull_meV_per_atom": 2, "magnetic_order": "antiferromagnetic"}, "notes_on_the_results": {"notes": ["Electrons: 0.78 mₑ along b, 5.51 along a and 1900 along c, with a harmonic mean of 2.05. Their density-of-states mass, with all bands and valleys, is 4.83 mₑ. At the edge's own wavevector, the next band of its spin lies 0.57 eV higher. Among the states within 0.1 eV of the edge, that vertical distance falls to about 0.47 eV.", "Holes: 3.36 mₑ along b, 6.49 along a and 840 along c, with a harmonic mean of 6.62. Their density-of-states mass, with all bands and valleys, is 7.87 mₑ. At the edge's own wavevector, the next band of its spin lies 0.40 eV lower. Among the states within 0.1 eV of the edge, that vertical distance falls to about 0.31 eV.", "The gap of these bands, 0.68 eV, is well under HSE06's, 2.01, so their edges may be other states than the real ones, or have other shapes.", "The magnetic cell is twice as large as the crystal's primitive cell. That folds the bands, so the next band can be the same one, brought from another wavevector.", "The remaining notes are on the crystal's structure and ground state.", "Without a U, the gap in r²SCAN of a compound with moments on an open d shell can be several times too narrow."]}, "run_times": {"this_property": ["r²SCAN single point with band energies, 6 runs (24 atoms, 144 k-points, spin-polarised): from 24 s (bands at 1 k-point) to 1.9 min (bands at 320 k-points) on 16 vCPUs (Intel Xeon), summing to 6.2 min.", "BoltzTraP2, band interpolation and Boltzmann transport (24 atoms, 6 bands, 357 irreducible k-points): 5 s on 4 vCPUs (Intel Xeon).", "Together these used 1.7 vCPU-hours."]}}